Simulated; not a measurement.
{"formula": "Ag3CuS2", "space_group": "I4_1/amd", "property": "relaxed structure and ground state", "method": {"name": "r²SCAN+rVV10", "program": "dft", "in_general": "The crystal is relaxed with density functional theory in a plane-wave PAW code, using r²SCAN+rVV10, with spin. That is r²SCAN, a meta-GGA functional, with the nonlocal rVV10 term for dispersion forces. DFT starts from a learned potential's guess (PET-MAD or PET-OMat) where that lies near the starting structure, and from the starting structure too where the guess goes far. A few collinear magnetic orders are tried wherever a moment survives, and the relaxation keeps the starting symmetry unless such an order lowers it. All this is at 0 K, for perfectly ordered crystals, without zero-point energy, spin–orbit coupling or a Hubbard U."}, "structure": {"origin_choice": 2, "cell": {"a": 8.148, "c": 12.733}, "sites": [["Ag", "8c", 0, 0, 0], ["Ag", "16g", 0.3151, 0.5651, 0.875], ["Cu", "8e", 0, 0.25, 0.2285], ["S", "16h", 0, -0.0139, 0.2172]], "relaxed_in": "r²SCAN+rVV10", "starting_structure": "a measured one from the Crystallography Open Database", "before_relaxation": {"space_group": "I4_1/amd", "origin_choice": 2, "cell": {"a": 8.671, "c": 11.757}, "sites": [["Ag", "8c", 0, 0, 0], ["Ag", "16g", 0.3119, 0.5619, 0.875], ["Cu", "8e", 0, 0.25, 0.2153], ["S", "16h", 0, 0.001, 0.2125]]}}, "values": {"volume_Å3_per_atom": 17.61, "density_g_per_cm3": 7.09, "formation_energy_eV_per_atom": -0.122, "cohesive_energy_eV_per_atom": 3.42, "band_gap_eV": 0.25, "least_direct_gap_eV": 0.3, "magnetic_order": "none"}, "measured": ["Measured at an unlisted temperature: a = 8.671 Å and c = 11.757 Å (Baker et al., Australian Journal of Chemistry, 1992; COD 9012598). The relaxed volume is 4.4% smaller. In the measured cell, the relaxed fractional coordinates put every atom within 0.16 Å of its measured place. One Ag atom's 2 nearest Cu in the measured crystal lie at a mean of 2.97 Å, and in the relaxed one the same atoms lie at a mean of 2.83 Å. One Ag atom's 4 nearest Ag in the measured crystal lie at a mean of 3.13 Å, and in the relaxed one the same atoms lie at a mean of 3.21 Å. Either the calculation or the measurement may be at fault, since published coordinates are often much less sure than the cell."], "notes_on_the_results": {"notes": ["Relaxed Ag₃CuS₂: space group I4_1/amd, 24 atoms in the primitive cell, 17.61 Å³ per atom, 7.09 g/cm³", "Neighbours: Ag1 has 6 S (2 at 2.77 and 4 at 2.83 Å) and 4 Ag at 3.07 Å [AgS₆ octahedron, angles 80 to 100°]. Ag2 has 4 S (2 at 2.59 and 2 at 2.90 Å), 4 Cu (2 at 2.83 and 2 at 3.26 Å) and 6 Ag (2 at 3.01, 2 at 3.07 and 2 at 3.36 Å). Cu has 2 S at 2.16 Å (172° apart) and 8 Ag (4 at 2.83 and 4 at 3.26 Å). S has 1 Cu at 2.16 Å and 7 Ag at 2.59 to 2.90 Å. The shortest Cu–Cu distance is 3.73 Å.", "Formation energy: −0.122 eV per atom, from fcc Ag (space group Fm-3m), fcc Cu (space group Fm-3m) and orthorhombic S₈ (space group Fddd).", "Magnetism: no moments survive from a start with parallel spins.", "Band gap (r²SCAN+rVV10): 0.25 eV, indirect, from a point near k = (0, 0, 0.56) to Γ. At their nearest, the two edges' k-points lie 0.28 Å⁻¹ apart. The least direct gap is 0.30 eV, at Γ. Here k is in the reciprocal axes of the conventional cell."]}, "run_times": {"this_calculation": ["r²SCAN+rVV10 single point, 3 runs (24 atoms, 3×3×3 k-mesh): from 17 s (spin-polarised) to 25 s (spin-polarised, light settings) on 4 vCPUs, summing to 59 s.", "r²SCAN+rVV10 single point, 2 runs (24 atoms): 6 s (5×5×5 k-mesh) and 8 s (128 k-points) on 16 vCPUs (AMD EPYC).", "r²SCAN+rVV10 relaxation, 2 runs (24 atoms, 75 k-points): 6 s (2 steps) and 16 s (9 steps) on 16 vCPUs (AMD EPYC).", "r²SCAN+rVV10 single point with band energies, 2 runs (24 atoms, 75 k-points): 6 s (bands at 9 k-points) and 13 s (bands at 60 k-points) on 16 vCPUs (AMD EPYC).", "Together these used 19 vCPU-minutes."]}}